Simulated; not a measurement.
{"formula": "InMo3Se3", "space_group": "P6_3/m", "property": "band gap", "method": {"name": "HSE06, without phonons or spin–orbit coupling, but for the values that name the coupling", "program": "dft", "known_error": "In our tests HSE06 closed several narrow gaps, of up to 0.3 eV, and an optical one of 0.75 eV. A zero can also be false where the real crystal has a lower symmetry."}, "notes": ["The calculation keeps the crystal's symmetry, so it could miss a gap that needs orbitals or charges to order, or atoms to pair.", "The change that spin–orbit coupling makes to the gap is from HSE06 made self-consistent with it."], "caution": "The crystal's structure or ground state is in some doubt; see the notes after the results.", "structure": {"cell": {"a": 8.889, "c": 4.487}, "sites": [["In", "2c", "1/3", "2/3", 0.25], ["Mo", "6h", 0.1516, -0.0339, 0.25], ["Se", "6h", -0.0701, 0.6292, 0.25]], "relaxed_in": "r²SCAN+rVV10", "starting_structure": "a calculated one from the Materials Project"}, "values": {"band_gap_eV": 0.0, "band_gap_with_spin_orbit_eV": 0.0}, "measured": ["Measured: band gap 0 eV (a metal, no gap)."], "ground_state": {"method": "r²SCAN+rVV10", "program": "dft", "energy_above_hull_meV_per_atom": 6, "band_gap_eV": 0.0, "magnetic_order": "none"}, "notes_on_the_results": {"notes": ["The valence and conduction bands overlap, by at least 0.13 eV.", "With the coupling, the valence and conduction bands overlap, by at least 0.13 eV.", "The remaining notes are on the crystal's structure and ground state.", "The crystal's relaxation moved far from the starting structure.", "The ground state's bands, in r²SCAN+rVV10, touch or overlap only slightly, and that functional can close a real gap."]}, "run_times": {"this_property": ["HSE06 single point with band energies (14 atoms, 54 k-points, bands at 3 k-points): 95 s on 16 vCPUs (AMD EPYC).", "HSE06 single point (14 atoms, 54 k-points): 60 s on 16 vCPUs (AMD EPYC).", "r²SCAN+SOC single point with band energies (14 atoms, 54 k-points, with a search for the band edges over many further k-points): 23 s on 16 vCPUs (AMD EPYC).", "HSE06+SOC single point with band energies (14 atoms, 54 k-points, bands at 1 k-point): 10 min on 16 vCPUs (AMD EPYC).", "r²SCAN single point, 2 runs (14 atoms): 11 s (45 k-points) and 17 s (225 k-points) on 4 vCPUs (AMD EPYC).", "r²SCAN single point with band energies, 2 runs (14 atoms, 112 k-points): 10 s (bands at 57 k-points) and 23 s (bands at 332 k-points) on 16 vCPUs (AMD EPYC).", "r²SCAN single point with band energies (14 atoms, 112 k-points, bands at 8 k-points): 16 s on 4 vCPUs (AMD EPYC).", "Together these used 3.7 vCPU-hours."]}}